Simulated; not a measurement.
{"formula": "SrV2O2F8", "space_group": "C2/m", "property": "Seebeck coefficient against doping and temperature", "of": {"carriers": "holes"}, "method": {"name": "Boltzmann equation at a constant relaxation time, on r²SCAN's bands with spin–orbit coupling and without rVV10", "program": "The DFT code and BoltzTraP2 26.3.1", "known_error": "In our only tests with gaps over 1 eV in r²SCAN, on three oxides and TiCoSb, whose gaps reach 2.2 eV, it fell short of all 14 measured coefficients, typically by a third."}, "notes": ["BoltzTraP2 interpolated the bands from 183 k-points that symmetry leaves distinct, and misses further points near the edges by about 1 meV.", "Each mass is that of one parabolic band with as many holes and the same conductivity or Seebeck coefficient.", "The values without an axis are for grains of all orientations side by side. In so low a symmetry the axes are the conductivity's principal ones, which are found anew at each doping and temperature.", "While one sign of carrier conducts, the coefficient depends on how the relaxation time changes with energy, and not on its length. The second set of values has scattering in proportion to the density of states, which in doped crystals missed measurements by more, nearly always falling short, and sometimes had the wrong sign.", "Doping only moves the Fermi level in the static crystal's bands, which is crude at 10²¹ per cm³. Phonon drag and polarons are left out, and whether the crystal can be so doped or so heated isn't calculated.", "The remaining notes are on the crystal's structure and ground state.", "In our tests on thirteen oxides of pentavalent V, the gap in r²SCAN was from 13% narrower than the measured one to 30% wider, and more often wider."], "caution": "Some of these results are doubtful; see the notes after them.", "values": {"net_doping_per_cm3": [1e+18, 1e+19, 1e+20, 1e+21], "seebeck_coefficient_microvolt_per_K": {"300 K": [813, 614, 417, 223], "600 K": [864, 666, 467, 268], "900 K": [883, 685, 486, 287]}, "seebeck_coefficient_with_scattering_by_density_of_states_microvolt_per_K": {"300 K": [752, 554, 358, 180], "600 K": [857, 659, 461, 268], "900 K": [892, 693, 495, 297]}, "seebeck_coefficient_by_axis_microvolt_per_K": {"best conducting": {"300 K": [800, 602, 404, 261], "600 K": [896, 697, 498, 298], "900 K": [903, 704, 506, 305]}, "second": {"300 K": [851, 653, 456, 212], "600 K": [848, 650, 452, 252], "900 K": [873, 674, 476, 276]}, "third": {"300 K": [784, 585, 385, 182], "600 K": [818, 619, 420, 220], "900 K": [841, 642, 444, 244]}}, "conductivity_over_relaxation_time_1e18_per_ohm_m_s": {"300 K": [0.0037, 0.037, 0.37, 3.7], "600 K": [0.0031, 0.031, 0.31, 3.0], "900 K": [0.0026, 0.026, 0.26, 2.5]}, "conductivity_over_relaxation_time_by_axis_1e18_per_ohm_m_s": {"best conducting": {"300 K": [0.0043, 0.043, 0.43, 4.1], "600 K": [0.0043, 0.043, 0.43, 4.3], "900 K": [0.004, 0.04, 0.4, 4.0]}, "second": {"300 K": [0.0038, 0.038, 0.38, 4.1], "600 K": [0.0032, 0.032, 0.31, 3.0], "900 K": [0.0025, 0.025, 0.25, 2.4]}, "third": {"300 K": [0.0031, 0.031, 0.31, 2.8], "600 K": [0.0018, 0.018, 0.18, 1.7], "900 K": [0.0012, 0.012, 0.12, 1.1]}}, "fermi_level_below_the_valence_band_top_eV": {"300 K": [-0.18, -0.12, -0.06, 0.01], "600 K": [-0.41, -0.29, -0.17, -0.05], "900 K": [-0.66, -0.48, -0.3, -0.12]}, "conductivity_mass_in_electron_masses": {"300 K": [7.5, 7.5, 7.6, 7.7], "600 K": [9.2, 9.2, 9.2, 9.4], "900 K": [11, 11, 11, 11]}, "seebeck_mass_in_electron_masses": {"300 K": [12, 12, 12, 12], "600 K": [8.8, 8.8, 8.8, 8.5], "900 K": [6.8, 6.8, 6.8, 6.6]}, "highest_power_factor_over_relaxation_time_1e10_W_per_m_K2_s": {"300 K": 18, "600 K": 22, "900 K": 21}, "doping_at_that_power_factor_per_cm3": {"300 K": 1e+21, "600 K": 1e+21, "900 K": 1e+21}, "seebeck_coefficient_at_that_power_factor_microvolt_per_K": {"300 K": 223, "600 K": 268, "900 K": 287}, "gap_of_these_bands_eV": 3.64}, "structure": {"cell": {"a": 7.466, "b": 7.638, "c": 7.207, "beta": 116.1}, "sites": [["Sr", "2a", 0, 0, 0], ["V", "4i", 0.3461, 0, 0.7369], ["O", "4i", 0.3223, 0, 0.5116], ["F", "4i", 0.0954, 0, 0.7103], ["F", "4i", 0.3801, 0, 0.0963], ["F", "8j", 0.1433, 0.2683, 0.2048]], "relaxed_in": "r²SCAN+rVV10", "starting_structure": "a guess, made by putting other elements into another crystal's structure, and relaxing or resizing it with learned potentials"}, "ground_state": {"method": "r²SCAN+rVV10", "program": "dft", "energy_above_hull_meV_per_atom": 0, "magnetic_order": "none"}, "notes_on_the_results": {"notes": ["The holes are so heavy that they may hop rather than move in bands, which the calculation assumes.", "The bands have a gap of 3.64 eV, against a gap of 3.64 eV without spin–orbit coupling.", "Within 0.3 eV of their top, the valence bands have maxima at Γ (one valley), at a point near k = (0.5, 0, −0.37) (2 valleys, 0.06 eV lower) and at the zone-boundary point k = (0.5, 0.5, −0.5) (2 valleys, 0.26 eV lower). Here k is in the reciprocal axes of the conventional cell. Valleys with a barrier of under 15 meV between them count as one.", "The highest power factor is sought among the dopings of 10¹⁷ to 10²¹ per cm³ that give the coefficient the carriers' own sign, and leave the Fermi level within 0.5 eV of the gap. At 300, 600 and 900 K it is still rising at one of those limits."]}, "run_times": {"this_property": ["r²SCAN single point, 2 runs (13 atoms): 11 s (54 k-points) and 20 s (243 k-points) on 4 vCPUs (AMD EPYC).", "r²SCAN single point with band energies (13 atoms, 54 k-points, bands at 89 k-points): 8 s on 16 vCPUs (AMD EPYC).", "r²SCAN single point with band energies (13 atoms, 54 k-points, bands at 5 k-points): 10 s on 4 vCPUs (AMD EPYC).", "r²SCAN+SOC single point with band energies, 2 runs (13 atoms, 54 k-points): 15 s (bands at 70 k-points) and 23 s (bands at 145 k-points) on 16 vCPUs (AMD EPYC).", "BoltzTraP2, band interpolation and Boltzmann transport (13 atoms, 13 bands, 183 irreducible k-points): 5 s on 4 vCPUs (AMD EPYC).", "BoltzTraP2, band interpolation and search for valleys (13 atoms, 13 bands, 183 irreducible k-points): 2 s on 4 vCPUs (AMD EPYC).", "Together these used 15 vCPU-minutes."]}}